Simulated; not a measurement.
{"material": "Si₀.₉₆₈₇₅Ge₀.₀₃₁₂₅/Si₀.₇₈₁₂₅Ge₀.₂₁₈₇₅ on Si(110)", "family": "junctions of silicon, germanium and tin", "design": {"substrate": "Si", "face": "110", "first": "Si0.96875Ge0.03125", "second": "Si0.78125Ge0.21875"}, "junction": "Si₀.₉₆₈₇₅Ge₀.₀₃₁₂₅/Si₀.₇₈₁₂₅Ge₀.₂₁₈₇₅ on Si(110)", "substrate": "Si", "face": "110", "method": "VASP. Each layer is strained to the substrate's lattice and relaxed in r²SCAN+rVV10. Its band edges are HSE06's, plus the shift that spin–orbit coupling gives the valence edge in r²SCAN. A superlattice of the two, relaxed in r²SCAN, lines them up. An alloy's conduction edge is the centre of its lowest unfolded valley. Its valence edge comes from the centre of its cell's three top levels, split again by the standard three-band formula, with its parents' calculated splitting under this strain and the cell's own strength of spin–orbit coupling.", "check_against_measurements": {"summary": "Against 19 measured junctions on (001), the barrier for holes missed by 0.10 eV on average, which passed narrowly. Most were measured by only one laboratory each, 17 have pure silicon as one side, and only three differ in tin, by up to 10%. The four barriers for electrons all join silicon to alloys with at most 35% germanium, so those in germanium-rich or tin alloys are unchecked, as are junctions of germanium with its tin alloys, the (110) face and the gaps.", "properties": {"barrier for holes": {"bar": "met", "least_change_taken_as_resolved": "0.2 eV"}, "barrier for electrons": {"bar": "missed, with only four measured junctions against the six needed, though those were 0.05 eV off on average", "least_change_taken_as_resolved": "0.2 eV"}}}, "limits": "The atoms are at rest and the interfaces abrupt. Each layer is taken as coherent and uniform, whether or not it could be grown so. This method's gaps are mostly too small, by up to about 0.3 eV in cubic III–V compounds, 0.5 in cubic II–VI ones and 0.9 in ZnO, so it can close a narrow gap that is really open. Against the centre of the top levels in cells of 256 atoms, in r²SCAN without spin–orbit coupling, an alloy's valence edge was mostly within 0.04 eV, but up to 0.12 too low in alloys of very unlike anions, whose highest, partly localised level lay up to 0.18 above it. The small cell also mixes the valleys, so the conduction edge can lie 0.3 eV above the cell's lowest level, and is then uncertain by about 0.1.", "definition": "A barrier is the step in energy that a carrier meets in passing from the first layer into the second, as the mean of the superlattice's two interfaces. For electrons it is the second layer's conduction edge less the first's, and for holes the first layer's valence edge less the second's.", "barriers_eV": {"HSE06": {"electrons": 0.049, "holes": -0.196}, "HSE06 with spin–orbit coupling": {"electrons": 0.049, "holes": -0.205}}, "alignment_as_calculated": "of type II, with electrons in the first layer and holes in the second, whose edges lie 0.89 eV apart, though its smaller barrier is near enough to zero for the method's error to change the type", "first_layer": {"material": "Si0.96875Ge0.03125", "cell": "one special quasirandom structure of 32 atoms", "unstrained_a_by_Vegards_law_A": 5.439, "mean_strain_in_plane_percent": -0.13, "strain_along_growth_axis_percent": 0.01, "mean_tensile_stress_in_plane_GPa": -0.2, "mean_bond_lengths_A": {"Si–Ge": 2.384, "Si–Si": 2.351}, "band_gap_eV": {"HSE06": 1.112, "HSE06 with spin–orbit coupling": 1.095}, "HSE06_valleys_above_conduction_edge_eV": {"Δ": [0.01, 0.01, 0.0], "X": [0.13, 0.13, 0.12], "L": [1.08, 1.08, 1.06, 1.06], "Γ": [2.16]}, "splitting_of_top_two_valence_bands_from_its_parents_under_this_strain_eV": 0.011, "small_cells_own_highest_level_above_the_valence_edge_eV": -0.002, "structure_before_relaxing": {"cell_A": [[7.682, 0.0, 0.0], [0.0, 10.864, 0.0], [0.0, 0.0, 7.698]], "symbols": ["Si", "Si", "Si", "Si", "Si", "Si", "Si", "Si", "Si", "Si", "Si", "Si", "Si", "Si", "Si", "Si", "Si", "Si", "Si", "Si", "Si", "Si", "Si", "Si", "Si", "Si", "Si", "Si", "Si", "Ge", "Si", "Si"], "positions_A": [[0.0, 0.0, 0.962], [0.0, 1.358, 2.887], [1.92, 2.716, 2.887], [1.92, 4.074, 0.962], [0.0, 0.0, 4.811], [0.0, 1.358, 6.736], [1.92, 2.716, 6.736], [1.92, 4.074, 4.811], [0.0, 5.432, 0.962], [0.0, 6.79, 2.887], [1.92, 8.148, 2.887], [1.92, 9.506, 0.962], [0.0, 5.432, 4.811], [0.0, 6.79, 6.736], [1.92, 8.148, 6.736], [1.92, 9.506, 4.811], [3.841, 0.0, 0.962], [3.841, 1.358, 2.887], [5.762, 2.716, 2.887], [5.762, 4.074, 0.962], [3.841, 0.0, 4.811], [3.841, 1.358, 6.736], [5.762, 2.716, 6.736], [5.762, 4.074, 4.811], [3.841, 5.432, 0.962], [3.841, 6.79, 2.887], [5.762, 8.148, 2.887], [5.762, 9.506, 0.962], [3.841, 5.432, 4.811], [3.841, 6.79, 6.736], [5.762, 8.148, 6.736], [5.762, 9.506, 4.811]]}, "structure_after_relaxing": {"cell_A": [[7.682, 0.0, 0.0], [0.0, 10.864, 0.0], [0.0, 0.0, 7.693]], "symbols": ["Si", "Si", "Si", "Si", "Si", "Si", "Si", "Si", "Si", "Si", "Si", "Si", "Si", "Si", "Si", "Si", "Si", "Si", "Si", "Si", "Si", "Si", "Si", "Si", "Si", "Si", "Si", "Si", "Si", "Ge", "Si", "Si"], "positions_A": [[0.0, 0.006, 0.965], [0.0, 1.357, 2.885], [1.917, 2.711, 2.885], [1.917, 4.069, 0.965], [0.0, 0.006, 4.805], [0.0, 1.358, 6.731], [1.921, 2.717, 6.731], [1.917, 4.069, 4.804], [-0.0, 5.434, 0.962], [-0.0, 6.79, 2.885], [1.92, 8.148, 2.885], [1.917, 9.51, 0.965], [0.0, 5.434, 4.808], [-0.0, 6.79, 6.731], [1.897, 8.168, 6.731], [1.917, 9.51, 4.805], [3.841, 0.0, 0.961], [3.841, 1.357, 2.885], [5.765, 2.711, 2.885], [5.765, 4.069, 0.965], [3.841, 0.0, 4.808], [3.841, 1.358, 6.731], [5.761, 2.717, 6.731], [5.765, 4.069, 4.804], [3.841, 5.413, 0.986], [3.841, 6.789, 2.885], [5.762, 8.148, 2.885], [5.765, 9.51, 0.965], [3.841, 5.413, 4.784], [3.841, 6.789, 6.731], [5.785, 8.168, 6.731], [5.765, 9.51, 4.805]]}}, "second_layer": {"material": "Si0.78125Ge0.21875", "cell": "one special quasirandom structure of 32 atoms", "unstrained_a_by_Vegards_law_A": 5.48, "mean_strain_in_plane_percent": -0.88, "strain_along_growth_axis_percent": 0.25, "mean_tensile_stress_in_plane_GPa": -1.7, "mean_bond_lengths_A": {"Ge–Ge": 2.42, "Si–Ge": 2.379, "Si–Si": 2.347}, "band_gap_eV": {"HSE06": 0.965, "HSE06 with spin–orbit coupling": 0.938}, "HSE06_valleys_above_conduction_edge_eV": {"Δ": [0.07, 0.07, 0.0], "X": [0.17, 0.18, 0.06], "L": [0.99, 0.99, 0.85, 0.86], "Γ": [2.09]}, "splitting_of_top_two_valence_bands_from_its_parents_under_this_strain_eV": 0.052, "small_cells_own_highest_level_above_the_valence_edge_eV": -0.008, "structure_before_relaxing": {"cell_A": [[7.682, 0.0, 0.0], [0.0, 10.864, 0.0], [0.0, 0.0, 7.791]], "symbols": ["Si", "Si", "Si", "Si", "Si", "Si", "Si", "Si", "Si", "Si", "Si", "Si", "Si", "Si", "Si", "Ge", "Si", "Si", "Ge", "Si", "Ge", "Si", "Si", "Si", "Si", "Si", "Ge", "Si", "Ge", "Ge", "Ge", "Si"], "positions_A": [[0.0, 0.0, 0.974], [0.0, 1.358, 2.922], [1.92, 2.716, 2.922], [1.92, 4.074, 0.974], [0.0, 0.0, 4.869], [0.0, 1.358, 6.817], [1.92, 2.716, 6.817], [1.92, 4.074, 4.869], [0.0, 5.432, 0.974], [0.0, 6.79, 2.922], [1.92, 8.148, 2.922], [1.92, 9.506, 0.974], [0.0, 5.432, 4.869], [0.0, 6.79, 6.817], [1.92, 8.148, 6.817], [1.92, 9.506, 4.869], [3.841, 0.0, 0.974], [3.841, 1.358, 2.922], [5.762, 2.716, 2.922], [5.762, 4.074, 0.974], [3.841, 0.0, 4.869], [3.841, 1.358, 6.817], [5.762, 2.716, 6.817], [5.762, 4.074, 4.869], [3.841, 5.432, 0.974], [3.841, 6.79, 2.922], [5.762, 8.148, 2.922], [5.762, 9.506, 0.974], [3.841, 5.432, 4.869], [3.841, 6.79, 6.817], [5.762, 8.148, 6.817], [5.762, 9.506, 4.869]]}, "structure_after_relaxing": {"cell_A": [[7.682, 0.0, 0.0], [0.0, 10.864, 0.0], [0.0, 0.0, 7.769]], "symbols": ["Si", "Si", "Si", "Si", "Si", "Si", "Si", "Si", "Si", "Si", "Si", "Si", "Si", "Si", "Si", "Ge", "Si", "Si", "Ge", "Si", "Ge", "Si", "Si", "Si", "Si", "Si", "Ge", "Si", "Ge", "Ge", "Ge", "Si"], "positions_A": [[0.009, 0.015, 0.972], [0.023, 1.339, 2.907], [1.909, 2.714, 2.908], [1.913, 4.059, 0.975], [-0.012, 0.033, 4.855], [0.0, 1.359, 6.805], [1.913, 2.72, 6.805], [1.894, 4.035, 4.854], [0.007, 5.426, 0.969], [0.019, 6.756, 2.906], [1.913, 8.129, 2.881], [1.912, 9.506, 0.971], [0.012, 5.43, 4.859], [0.025, 6.761, 6.806], [1.89, 8.151, 6.829], [1.891, 9.477, 4.855], [3.83, 0.01, 0.968], [3.817, 1.364, 2.887], [5.771, 2.721, 2.904], [5.77, 4.089, 0.951], [3.854, 0.03, 4.86], [3.839, 1.384, 6.826], [5.768, 2.726, 6.809], [5.789, 4.066, 4.876], [3.836, 5.406, 0.992], [3.822, 6.781, 2.886], [5.769, 8.154, 2.906], [5.768, 9.553, 0.975], [3.832, 5.411, 4.833], [3.818, 6.787, 6.827], [5.796, 8.176, 6.805], [5.788, 9.528, 4.851]]}}, "superlattice_before_relaxing": {"cell_A": [[7.682, 0.0, 0.0], [0.0, 10.864, 0.0], [0.0, 0.0, 30.925]], "symbols": ["Si", "Si", "Si", "Si", "Si", "Si", "Si", "Si", "Si", "Si", "Si", "Si", "Si", "Si", "Si", "Si", "Si", "Si", "Si", "Si", "Si", "Si", "Si", "Si", "Si", "Si", "Si", "Si", "Si", "Ge", "Si", "Si", "Si", "Si", "Si", "Si", "Si", "Si", "Si", "Si", "Si", "Si", "Si", "Si", "Si", "Si", "Si", "Si", "Si", "Si", "Si", "Si", "Si", "Si", "Si", "Si", "Si", "Si", "Si", "Si", "Si", "Ge", "Si", "Si", "Si", "Si", "Si", "Si", "Si", "Si", "Si", "Si", "Si", "Si", "Si", "Si", "Si", "Si", "Si", "Ge", "Si", "Si", "Ge", "Si", "Ge", "Si", "Si", "Si", "Si", "Si", "Ge", "Si", "Ge", "Ge", "Ge", "Si", "Si", "Si", "Si", "Si", "Si", "Si", "Si", "Si", "Si", "Si", "Si", "Si", "Si", "Si", "Si", "Ge", "Si", "Si", "Ge", "Si", "Ge", "Si", "Si", "Si", "Si", "Si", "Ge", "Si", "Ge", "Ge", "Ge", "Si"], "positions_A": [[0.0, 0.006, 0.965], [0.0, 1.357, 2.885], [1.917, 2.711, 2.885], [1.917, 4.069, 0.965], [0.0, 0.006, 4.805], [0.0, 1.358, 6.731], [1.921, 2.717, 6.731], [1.917, 4.069, 4.804], [0.0, 5.434, 0.962], [0.0, 6.79, 2.885], [1.92, 8.148, 2.885], [1.917, 9.51, 0.965], [0.0, 5.434, 4.808], [0.0, 6.79, 6.731], [1.897, 8.168, 6.731], [1.917, 9.51, 4.805], [3.841, 0.0, 0.961], [3.841, 1.357, 2.885], [5.765, 2.711, 2.885], [5.765, 4.069, 0.965], [3.841, 0.0, 4.808], [3.841, 1.358, 6.731], [5.761, 2.717, 6.731], [5.765, 4.069, 4.804], [3.841, 5.413, 0.986], [3.841, 6.789, 2.885], [5.762, 8.148, 2.885], [5.765, 9.51, 0.965], [3.841, 5.413, 4.784], [3.841, 6.789, 6.731], [5.785, 8.168, 6.731], [5.765, 9.51, 4.805], [0.0, 0.006, 8.658], [0.0, 1.357, 10.578], [1.917, 2.711, 10.578], [1.917, 4.069, 8.658], [0.0, 0.006, 12.498], [0.0, 1.358, 14.424], [1.921, 2.717, 14.424], [1.917, 4.069, 12.497], [0.0, 5.434, 8.655], [0.0, 6.79, 10.578], [1.92, 8.148, 10.578], [1.917, 9.51, 8.658], [0.0, 5.434, 12.5], [0.0, 6.79, 14.424], [1.897, 8.168, 14.424], [1.917, 9.51, 12.498], [3.841, 0.0, 8.654], [3.841, 1.357, 10.578], [5.765, 2.711, 10.578], [5.765, 4.069, 8.658], [3.841, 0.0, 12.501], [3.841, 1.358, 14.424], [5.761, 2.717, 14.424], [5.765, 4.069, 12.497], [3.841, 5.413, 8.679], [3.841, 6.789, 10.578], [5.762, 8.148, 10.578], [5.765, 9.51, 8.658], [3.841, 5.413, 12.477], [3.841, 6.789, 14.424], [5.785, 8.168, 14.424], [5.765, 9.51, 12.498], [0.009, 0.015, 16.358], [0.023, 1.339, 18.293], [1.909, 2.714, 18.294], [1.913, 4.059, 16.361], [7.67, 0.033, 20.241], [0.0, 1.359, 22.191], [1.913, 2.72, 22.191], [1.894, 4.035, 20.24], [0.007, 5.426, 16.355], [0.019, 6.756, 18.292], [1.913, 8.129, 18.267], [1.912, 9.506, 16.357], [0.012, 5.43, 20.245], [0.025, 6.761, 22.192], [1.89, 8.151, 22.215], [1.891, 9.477, 20.241], [3.83, 0.01, 16.354], [3.817, 1.364, 18.273], [5.771, 2.721, 18.29], [5.77, 4.089, 16.337], [3.854, 0.03, 20.246], [3.839, 1.384, 22.212], [5.768, 2.726, 22.195], [5.789, 4.066, 20.262], [3.836, 5.406, 16.378], [3.822, 6.781, 18.271], [5.769, 8.154, 18.291], [5.768, 9.553, 16.361], [3.832, 5.411, 20.219], [3.818, 6.787, 22.213], [5.796, 8.176, 22.191], [5.788, 9.528, 20.237], [0.009, 0.015, 24.127], [0.023, 1.339, 26.062], [1.909, 2.714, 26.063], [1.913, 4.059, 24.13], [7.67, 0.033, 28.01], [0.0, 1.359, 29.961], [1.913, 2.72, 29.961], [1.894, 4.035, 28.009], [0.007, 5.426, 24.124], [0.019, 6.756, 26.062], [1.913, 8.129, 26.037], [1.912, 9.506, 24.126], [0.012, 5.43, 28.014], [0.025, 6.761, 29.962], [1.89, 8.151, 29.984], [1.891, 9.477, 28.01], [3.83, 0.01, 24.123], [3.817, 1.364, 26.043], [5.771, 2.721, 26.059], [5.77, 4.089, 24.107], [3.854, 0.03, 28.015], [3.839, 1.384, 29.981], [5.768, 2.726, 29.964], [5.789, 4.066, 28.032], [3.836, 5.406, 24.147], [3.822, 6.781, 26.041], [5.769, 8.154, 26.061], [5.768, 9.553, 24.13], [3.832, 5.411, 27.989], [3.818, 6.787, 29.982], [5.796, 8.176, 29.96], [5.788, 9.528, 28.006]]}, "superlattice_after_relaxing": {"cell_A": [[7.682, 0.0, 0.0], [0.0, 10.864, 0.0], [0.0, 0.0, 30.925]], "symbols": ["Si", "Si", "Si", "Si", "Si", "Si", "Si", "Si", "Si", "Si", "Si", "Si", "Si", "Si", "Si", "Si", "Si", "Si", "Si", "Si", "Si", "Si", "Si", "Si", "Si", "Si", "Si", "Si", "Si", "Ge", "Si", "Si", "Si", "Si", "Si", "Si", "Si", "Si", "Si", "Si", "Si", "Si", "Si", "Si", "Si", "Si", "Si", "Si", "Si", "Si", "Si", "Si", "Si", "Si", "Si", "Si", "Si", "Si", "Si", "Si", "Si", "Ge", "Si", "Si", "Si", "Si", "Si", "Si", "Si", "Si", "Si", "Si", "Si", "Si", "Si", "Si", "Si", "Si", "Si", "Ge", "Si", "Si", "Ge", "Si", "Ge", "Si", "Si", "Si", "Si", "Si", "Ge", "Si", "Ge", "Ge", "Ge", "Si", "Si", "Si", "Si", "Si", "Si", "Si", "Si", "Si", "Si", "Si", "Si", "Si", "Si", "Si", "Si", "Ge", "Si", "Si", "Ge", "Si", "Ge", "Si", "Si", "Si", "Si", "Si", "Ge", "Si", "Ge", "Ge", "Ge", "Si"], "positions_A": [[0.002, 0.015, 0.969], [0.002, 1.363, 2.89], [1.918, 2.712, 2.889], [1.915, 4.064, 0.967], [0.001, 0.008, 4.808], [0.0, 1.361, 6.734], [1.921, 2.719, 6.734], [1.917, 4.071, 4.807], [0.002, 5.425, 0.97], [0.001, 6.794, 2.885], [1.921, 8.152, 2.89], [1.914, 9.516, 0.971], [0.0, 5.436, 4.808], [0.0, 6.791, 6.733], [1.896, 8.17, 6.735], [1.917, 9.513, 4.81], [3.839, 0.01, 0.967], [3.84, 1.358, 2.893], [5.764, 2.711, 2.89], [5.768, 4.067, 0.972], [3.841, 0.002, 4.815], [3.841, 1.36, 6.736], [5.762, 2.719, 6.733], [5.765, 4.071, 4.807], [3.841, 5.405, 0.996], [3.841, 6.79, 2.89], [5.762, 8.151, 2.896], [5.767, 9.533, 0.995], [3.841, 5.415, 4.788], [3.841, 6.792, 6.735], [5.786, 8.169, 6.736], [5.765, 9.514, 4.813], [0.0, 0.008, 8.661], [0.0, 1.36, 10.582], [1.917, 2.714, 10.583], [1.917, 4.07, 8.662], [-0.001, 0.009, 12.502], [0.002, 1.363, 14.429], [1.922, 2.719, 14.427], [1.917, 4.073, 12.502], [0.0, 5.435, 8.658], [-0.0, 6.791, 10.581], [1.92, 8.15, 10.58], [1.917, 9.513, 8.661], [-0.001, 5.436, 12.505], [0.002, 6.798, 14.427], [1.897, 8.171, 14.419], [1.917, 9.516, 12.497], [3.841, 0.003, 8.658], [3.841, 1.36, 10.58], [5.765, 2.714, 10.578], [5.765, 4.071, 8.659], [3.842, 0.003, 12.502], [3.838, 1.359, 14.426], [5.76, 2.717, 14.424], [5.765, 4.069, 12.497], [3.841, 5.414, 8.681], [3.841, 6.791, 10.579], [5.763, 8.15, 10.578], [5.766, 9.513, 8.66], [3.842, 5.415, 12.478], [3.839, 6.794, 14.423], [5.785, 8.172, 14.42], [5.765, 9.512, 12.496], [0.008, 0.006, 16.353], [0.021, 1.334, 18.288], [1.908, 2.713, 18.289], [1.914, 4.063, 16.359], [7.669, 0.032, 20.238], [-0.0, 1.358, 22.189], [1.913, 2.717, 22.189], [1.892, 4.03, 20.237], [0.006, 5.433, 16.347], [0.019, 6.75, 18.291], [1.911, 8.125, 18.262], [1.914, 9.501, 16.351], [0.012, 5.427, 20.245], [0.025, 6.758, 22.19], [1.889, 8.15, 22.213], [1.89, 9.475, 20.236], [3.832, 0.001, 16.348], [3.817, 1.363, 18.264], [5.772, 2.721, 18.285], [5.767, 4.09, 16.331], [3.853, 0.03, 20.239], [3.84, 1.382, 22.208], [5.768, 2.724, 22.193], [5.789, 4.063, 20.26], [3.835, 5.413, 16.368], [3.821, 6.779, 18.266], [5.77, 8.15, 18.28], [5.767, 9.532, 16.332], [3.83, 5.407, 20.215], [3.817, 6.784, 22.21], [5.797, 8.175, 22.187], [5.788, 9.526, 20.228], [0.009, 0.013, 24.123], [0.023, 1.336, 26.058], [1.909, 2.711, 26.058], [1.913, 4.057, 24.127], [7.67, 0.032, 28.007], [-0.002, 1.355, 29.957], [1.912, 2.718, 29.958], [1.893, 4.028, 28.004], [0.007, 5.424, 24.122], [0.02, 6.753, 26.058], [1.912, 8.127, 26.034], [1.912, 9.505, 24.124], [0.013, 5.426, 28.009], [0.024, 6.752, 29.958], [1.888, 8.149, 29.99], [1.89, 9.472, 28.011], [3.83, 0.008, 24.12], [3.816, 1.361, 26.039], [5.772, 2.719, 26.059], [5.77, 4.087, 24.105], [3.853, 0.029, 28.014], [3.842, 1.384, 29.981], [5.769, 2.726, 29.965], [5.79, 4.064, 28.032], [3.835, 5.403, 24.145], [3.821, 6.778, 26.039], [5.769, 8.152, 26.061], [5.769, 9.551, 24.129], [3.83, 5.407, 27.987], [3.819, 6.782, 29.983], [5.799, 8.173, 29.964], [5.789, 9.527, 28.008]]}, "run_times": ["r²SCAN+rVV10 relaxation of a strained layer in VASP, 2 runs (32 atoms): 722 to 757 s each on 16 vCPUs (AMD EPYC, Intel Xeon).", "r²SCAN and HSE06 levels of a strained layer in VASP, 2 runs (32 atoms): 594 to 749 s each on 16 vCPUs (AMD EPYC, Intel Xeon).", "r²SCAN levels of a strained layer, without and with spin–orbit coupling, in VASP, 2 runs (32 atoms): 370 to 397 s each on 16 vCPUs (AMD EPYC, Intel Xeon).", "r²SCAN relaxation of the superlattice in VASP (128 atoms): 428 s on 60 vCPUs (AMD EPYC)."]}